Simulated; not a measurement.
{"formula": "Pt3Bi4", "space_group": "C2/m", "property": "relaxed structure and formation energy", "method": {"name": "r²SCAN+rVV10", "program": "dft"}, "notes": ["A learned potential took the relaxation's first steps, and DFT finished it. No distortion of lower symmetry was looked for, except any that an order of spins or orbitals brings, so the crystal may be unstable against one.", "The values with spin–orbit coupling rest on a further run, with no atom moved. All the others leave it out. In our tests on four compounds of Pb, formation energies lay 0.12 eV per atom below measured enthalpies on average without the coupling, and 0.03 below with it.", "The hull is built from a list of measured and predicted phases of these elements, in the same method. Most of those were relaxed by a learned potential and then loosely by DFT, which in a few left the potential's cell as it was.", "In our tests the cohesive energies of 22 transition metals missed by 0.4 eV per atom on average, and a compound carries its elements' errors in proportion.", "Without spin–orbit coupling, which lowers free atoms of Tl, Pb, Bi and Po, the cohesive energy is too high.", "The states at the Fermi level are averaged over about 0.1 eV.", "A label such as Pt1 counts that element's sites, in the structure's order.", "The formation energy is relative to fcc Pt and rhombohedral Bi.", "Our list of phases has no other structure of this formula, so none was compared."], "structure": {"cell": {"a": 13.201, "b": 4.23, "c": 7.193, "beta": 121.24}, "sites": [["Pt", "2a", 0, 0, 0], ["Pt", "4i", 0.2551, 0, 0.2711], ["Bi", "4i", 0.1188, 0, 0.4652], ["Bi", "4i", 0.3696, 0, 0.0344]], "relaxed_in": "r²SCAN+rVV10", "before_relaxation": {"source": "a calculated one from the Alexandria database", "space_group": "C2/m", "cell": {"a": 13.399, "b": 4.284, "c": 7.326, "beta": 121.43}, "sites": [["Pt", "2a", 0, 0, 0], ["Pt", "4i", 0.2539, 0, 0.2691], ["Bi", "4i", 0.1204, 0, 0.4657], ["Bi", "4i", 0.3697, 0, 0.0355]]}}, "values": {"formation_energy_eV_per_atom": -0.247, "energy_above_hull_meV_per_atom": 25, "cohesive_energy_eV_per_atom": 4.33, "band_gap_eV": 0.0, "states_at_fermi_level_per_eV_per_atom": 0.46, "unenhanced_sommerfeld_coefficient_mJ_per_K2_per_mol_of_atoms": 1.08, "density_g_per_cm3": 13.74, "volume_Å3_per_atom": 24.53, "magnetic_order": "none", "formation_energy_with_spin_orbit_eV_per_atom": -0.143, "band_gap_with_spin_orbit_eV": 0.0, "states_at_fermi_level_with_spin_orbit_per_eV_per_atom": 0.45, "dimensions_of_bonding": 3, "is_polar": false, "nearest_neighbours_Å": {"Pt–Bi": 2.75}, "neighbours": {"Pt1": "6 Bi (4 at 2.82 and 2 at 2.87 Å) and 2 Pt at 2.89 Å", "Pt2": "6 Bi at 2.75 to 2.87 Å and 1 Pt at 2.89 Å", "Bi1": "4 Pt (2 at 2.75, 1 at 2.79 and 1 at 2.87 Å)", "Bi2": "5 Pt (1 at 2.80, 2 at 2.82 and 2 at 2.87 Å)"}, "shortest_distances_of_other_pairs_Å": {"Bi–Bi": 3.42}, "lowest_mixture_of_other_formulas": [{"formula": "PtBi", "space_group": "P6_3/mmc", "share_of_atoms": 0.571, "formation_energy_eV_per_atom": -0.27, "structure_is_from": "the Materials Project"}, {"formula": "PtBi2", "space_group": "Pbca", "share_of_atoms": 0.429, "formation_energy_eV_per_atom": -0.274, "structure_is_from": "the Materials Project"}], "energy_above_that_mixture_meV_per_atom": 25}, "notes_on_the_results": {"notes": ["The relaxed crystal is itself among the listed phases, one from Alexandria.", "No lower state came from starting with parallel spins."], "on_the_method": {"known_error": "On compounds with a large volume per atom in our tests, it missed measured formation enthalpies by 0.06 eV per atom and volumes by 1.7% on average. Its competing phases and elements may have used any of our builds. Put on one zero, their energies agreed within 0.13 meV per atom in nine of ten, but about one magnetic run in fifty ended in another state."}}, "run_times": {"relaxation_and_ground_state": ["The learned potential PET-MAD, first guess at the structure, which DFT may not use (7 atoms): 14 s on 4 vCPUs (AMD EPYC).", "r²SCAN+rVV10 single point, 2 runs (7 atoms): 8 s (200 k-points, light settings) and 11 s (48 k-points, spin-polarised) on 4 vCPUs (AMD EPYC).", "r²SCAN+rVV10 single point, 3 runs (7 atoms): from 7 s (200 k-points, spin-polarised, light settings) to 10 s (540 k-points) on 16 vCPUs (AMD EPYC), summing to 27 s.", "r²SCAN+rVV10 relaxation, 2 runs (7 atoms): 13 s (225 k-points, 6 steps) and 19 s (540 k-points, 4 steps) on 16 vCPUs (AMD EPYC).", "r²SCAN+rVV10 single point with band energies (7 atoms, 288 k-points, bands at 386 k-points): 15 s on 16 vCPUs (AMD EPYC).", "r²SCAN+rVV10 single point with density of states (7 atoms, 135 k-points, 1,080-point k-mesh for the density of states): 15 s on 16 vCPUs (AMD EPYC).", "r²SCAN+rVV10+SOC single point with density of states (7 atoms, 135 k-points, 1,080-point k-mesh for the density of states): 33 s on 16 vCPUs (AMD EPYC).", "Together these used 35 vCPU-minutes."]}}